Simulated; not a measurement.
{"formula": "Ag2FeScO4", "space_group": "P-3m1", "property": "effective masses", "method": {"name": "r²SCAN+U without spin–orbit coupling or phonons, as the bare bands' conductivity masses, averaged over each edge's carriers at 300 K", "program": "The DFT code and BoltzTraP2 26.3.1"}, "notes": ["A carrier's mass is the harmonic mean over directions.", "The distance to the next band is the least at one k-point, among the states within 0.1 eV of the edge.", "The masses are averaged over magnetic domains.", "The moments are held in their order, which a real crystal may have lost at 300 K. Another order, even of nearly the same energy, can halve or double a heavy mass.", "The magnetic cell is 4 times as large as the crystal's primitive cell. That folds the bands, so the next band can be the same one, brought from another wavevector.", "These masses can depend strongly on the U, and with the same U two codes differed by a quarter in one of our tests. Real carriers in such a crystal may hop as small polarons, which are left out.", "The remaining notes are on the crystal's structure and ground state.", "In our tests on oxides, the gap in r²SCAN with a U missed measured ones by 0.5 eV on average, and was about as often too wide as too narrow.", "r²SCAN+U can choose the wrong magnetic order, or give one to a crystal that really has none."], "caution": "Some of these results are doubtful; see the notes after them.", "values": {"electron_mass_mₑ": 9.8, "electron_masses_by_direction_mₑ": {"in the ab plane": 12, "along c": 7.0}, "electron_density_of_states_mass_mₑ": 9.0, "effective_density_of_conduction_states_at_300_K_per_cm3": 6.8e+20, "distance_to_the_next_conduction_band_of_its_spin_eV": 0.0, "hole_mass_mₑ": 2.6, "hole_masses_by_direction_mₑ": {"in the ab plane": 2.0, "along c": 7.3}, "hole_density_of_states_mass_mₑ": 5.5, "effective_density_of_valence_states_at_300_K_per_cm3": 3.3e+20, "distance_to_the_next_valence_band_of_its_spin_eV": 0.0}, "structure": {"cell": {"a": 3.129, "c": 12.405}, "sites": [["Ag", "2d", "1/3", "2/3", 0.2472], ["Fe", "1a", 0, 0, 0], ["Sc", "1b", 0, 0, 0.5], ["O", "2d", "1/3", "2/3", 0.0793], ["O", "2d", "1/3", "2/3", 0.4149]], "relaxed_in": "r²SCAN+U (U = 2.5 eV on Fe)", "starting_structure": "a calculated one from the Open Quantum Materials Database"}, "ground_state": {"method": "r²SCAN+U", "program": "dft", "energy_above_hull_meV_per_atom": 13, "magnetic_order": "antiferromagnetic"}, "notes_on_the_results": {"notes": ["The remaining notes are on the crystal's structure and ground state.", "In its magnetic order, a distortion shifts atoms by up to 0.01 Å, which is averaged out in the structure that is given."], "on_the_method": {"known_error": "We have no test on magnets or on bands as narrow as its electrons', whose masses depend strongly on the functional and the U, and whose real carriers often hop as small polarons."}}, "run_times": {"this_property": ["r²SCAN+U single point with band energies, 12 runs (32 atoms, 144 k-points, spin-polarised): from 55 s (bands at 1 k-point) to 3.0 min (bands at 128 k-points) on 16 vCPUs, summing to 21 min.", "BoltzTraP2, band interpolation and Boltzmann transport (32 atoms, 28 bands, 802 irreducible k-points): 41 s on 4 vCPUs (AMD EPYC).", "Together these used 5.6 vCPU-hours."]}}